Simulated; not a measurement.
{"formula": "Sr3FeScO6", "space_group": "R-3c", "property": "effective masses", "method": {"name": "r²SCAN+U without spin–orbit coupling or phonons, as the bare bands' conductivity masses, averaged over each edge's carriers at 300 K", "program": "The DFT code and BoltzTraP2 26.3.1"}, "notes": ["A carrier's mass is the harmonic mean over directions.", "The distance to the next band is the least at one k-point, among the states within 0.1 eV of the edge.", "The moments are held in their order, which a real crystal may have lost at 300 K. Another order, even of nearly the same energy, can halve or double a heavy mass.", "Values are capped at 50 mₑ. A heavier mass is only rough, and the interpolation's noise can make it far too light.", "These masses can depend strongly on the U, and with the same U two codes differed by a quarter in one of our tests. Real carriers in such a crystal may hop as small polarons, which are left out.", "The remaining notes are on the crystal's structure and ground state.", "In our tests on oxides, the gap in r²SCAN with a U missed measured ones by 0.5 eV on average, and was about as often too wide as too narrow.", "r²SCAN+U can choose the wrong magnetic order, or give one to a crystal that really has none."], "caution": "Some of these results are doubtful; see the notes after them.", "values": {"electron_mass_mₑ": "over 50", "electron_masses_by_direction_mₑ": {"in the ab plane": "over 50", "along c": "over 50"}, "electron_density_of_states_mass_mₑ": 20, "effective_density_of_conduction_states_at_300_K_per_cm3": 2.3e+21, "distance_to_the_next_conduction_band_of_its_spin_eV": 0.27, "hole_mass_mₑ": 48, "hole_masses_by_direction_mₑ": {"in the ab plane": "over 50", "along c": 25}, "hole_density_of_states_mass_mₑ": 22, "effective_density_of_valence_states_at_300_K_per_cm3": 2.6e+21, "distance_to_the_next_valence_band_of_its_spin_eV": 0.0}, "structure": {"cell": {"a": 9.741, "c": 10.996}, "sites": [["Sr", "18e", 0.3661, 0, 0.25], ["Fe", "6b", 0, 0, 0], ["Sc", "6a", 0, 0, 0.25], ["O", "36f", 0.02, 0.1714, 0.3828]], "relaxed_in": "r²SCAN+U (U = 2.5 eV on Fe)", "starting_structure": "a guess, made by putting other elements into another crystal's structure, and relaxing or resizing it with learned potentials"}, "ground_state": {"method": "r²SCAN+U", "program": "dft", "energy_above_hull_meV_per_atom": 11, "magnetic_order": "antiferromagnetic"}, "notes_on_the_results": {"notes": ["Electrons: 120 mₑ in the ab plane and 110 along c, with a harmonic mean of 120. Their density-of-states mass, with all bands and valleys, is 20.2 mₑ. At the edge's own wavevector, the next band of its spin lies 0.28 eV higher. Among the states within 0.1 eV of the edge, that vertical distance falls to about 0.27 eV.", "Holes: 89 mₑ in the ab plane and 25.4 along c, with a harmonic mean of 48.5. Their density-of-states mass, with all bands and valleys, is 22.2 mₑ. At the edge's own wavevector, the next band of its spin lies 0.03 eV lower. Among the states within 0.1 eV of the edge, that vertical distance falls to zero.", "The magnetic cell is twice as large as the crystal's primitive cell. That folds the bands, so the next band can be the same one, brought from another wavevector.", "A check of the slopes at some points suggests that the interpolation makes the holes about 12% too heavy."], "on_the_method": {"known_error": "We have no test on magnets or on bands as narrow as its electrons' and holes', whose masses depend strongly on the functional and the U, and whose real carriers often hop as small polarons."}}, "run_times": {"this_property": ["r²SCAN+U single point with band energies, 7 runs (44 atoms, 4×4×4 k-mesh, spin-polarised): from 42 s (bands at 1 k-point) to 6.5 min (bands at 160 k-points) on 16 vCPUs (AMD EPYC), summing to 28 min.", "BoltzTraP2, band interpolation and Boltzmann transport (44 atoms, 20 bands, 16 irreducible k-points): 7 s on 4 vCPUs (AMD EPYC).", "Together these used 7.5 vCPU-hours."]}}